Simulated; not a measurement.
{"formula": "Sn2Bi", "space_group": "Fmmm", "property": "Bader charges", "method": {"name": "r²SCAN+rVV10, with Bader's analysis of the density", "program": "our DFT code", "known_error": "In our tests on over 100 crystals, our DFT code's and VASP's mean charges of an element differed by 0.01 e in the median, and by about 0.3 e at most, in perchlorates, where our DFT code's match a calculation with all the electrons."}, "notes": ["A Bader charge is not an oxidation state: in a salt it's usually smaller, and in an alloy it also counts how the atoms share the space.", "Our own script averages the atoms' charges, and gives any maximum of the density on a bond between two like atoms of a non-metal or metalloid to those atoms.", "Electrons between the atoms, as in an electride, count as an atom's unless the density has a maximum there.", "The values leave out spin–orbit coupling."], "values": {"mean_charges_e": {"Sn": 0.07, "Bi": -0.14}, "mean_basin_volumes_Å3": {"Sn": 27.9, "Bi": 32.6}}, "structure": {"cell": {"a": 6.213, "b": 6.411, "c": 17.744}, "sites": [["Sn", "8h", 0, 0.2493, 0], ["Sn", "8i", 0, 0, 0.1574], ["Bi", "8i", 0, 0, 0.336]], "relaxed_in": "r²SCAN+rVV10", "starting_structure": "a calculated one from the Alexandria database"}, "ground_state": {"method": "r²SCAN+rVV10", "program": "our DFT code", "energy_above_hull_meV_per_atom": 99, "magnetic_order": "none"}, "run_times": {"this_property": ["Our DFT code, r²SCAN+rVV10 single point with Bader charges (6 atoms, 512 k-points): 20 s on 4 vCPUs (AMD EPYC)."]}}